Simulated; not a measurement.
{"formula": "PmBiO2Br2", "space_group": "P4mm", "property": "effective masses", "method": {"name": "r²SCAN+rVV10 without spin–orbit coupling or phonons, as the bare bands' conductivity masses, averaged over each edge's carriers at 300 K", "program": "Our DFT code and BoltzTraP2 26.3.1", "known_error": "Without spin–orbit coupling, masses in compounds of Tl, Pb, Bi, Po or At can be far off, and in our tests on two lead chalcogenides were about four times the measured ones or more."}, "notes": ["A carrier's mass is the harmonic mean over directions.", "The distance to the next band is the least at one k-point, among the states within 0.1 eV of the edge.", "Spin–orbit coupling on its heavy atoms can change the masses markedly.", "Real 4f levels, which are left out, can lie within the gap, and then take the place of a band edge.", "The remaining notes are on the crystal's structure and ground state.", "Pm is calculated as trivalent, with its 4f electrons held in the core, so their moment and levels are left out. Its PAW file is pslibrary's, regenerated with an added f projector that was set by agreement with VASP.", "The gap in r²SCAN+rVV10 is usually too narrow, but the 4f levels that are left out, above all Pr's and Tb's, can really lie inside a wide gap, and make the real one narrower still.", "With spin–orbit coupling a gap in r²SCAN+rVV10 is usually too narrow, so it needn't be nearer the real one than the gap without.", "The ground state's values with spin–orbit coupling are our DFT code's without it, plus the changes that VASP finds in r²SCAN, since our DFT code can't add it with our PAW files that hold 4f electrons in the core."], "caution": "The crystal's structure or ground state is in some doubt; see the notes after the results.", "values": {"electron_mass_mₑ": 0.29, "electron_masses_by_direction_mₑ": {"in the ab plane": 0.26, "along c": 0.38}, "electron_density_of_states_mass_mₑ": 0.29, "effective_density_of_conduction_states_at_300_K_per_cm3": 3.9e+18, "conduction_bottom_at": "Z", "distance_to_the_next_conduction_band_eV": 2.55, "hole_mass_mₑ": 1.6, "hole_masses_by_direction_mₑ": {"in the ab plane": 1.2, "along c": 6.9}, "hole_density_of_states_mass_mₑ": 4.5, "effective_density_of_valence_states_at_300_K_per_cm3": 2.4e+20, "valence_top_at": "R", "distance_to_the_next_valence_band_eV": 0.41}, "structure": {"cell": {"a": 3.958, "c": 7.813}, "sites": [["Pm", "1a", 0, 0, 0], ["Bi", "1b", 0.5, 0.5, 0.3102], ["O", "2c", 0.5, 0, 0.1582], ["Br", "1a", 0, 0, 0.5186], ["Br", "1b", 0.5, 0.5, 0.8152]], "relaxed_in": "r²SCAN+rVV10", "starting_structure": "a calculated one from the Open Quantum Materials Database"}, "ground_state": {"method": "r²SCAN+rVV10", "program": "our DFT code", "energy_above_hull_meV_per_atom": 0, "magnetic_order_without_4f_moments": "none"}, "notes_on_the_results": {"notes": ["The remaining notes are on the crystal's structure and ground state.", "The ground state's band edges weren't searched for again with spin–orbit coupling, so its gap with that may be too wide."]}, "run_times": {"this_property": ["Our DFT code, r²SCAN+rVV10 single point with band energies, 2 runs (6 atoms, 64 k-points): 13 s (bands at 143 k-points) and 19 s (bands at 56 k-points) on 4 vCPUs (Intel Xeon).", "Our DFT code, r²SCAN+rVV10 single point with band energies, 4 runs (6 atoms, 64 k-points): from 4 s (bands at 242 k-points) to 12 s (bands at 320 k-points) on 16 vCPUs, summing to 28 s.", "BoltzTraP2, band interpolation and Boltzmann transport (6 atoms, 3 bands, 658 irreducible k-points): 27 s on 4 vCPUs (AMD EPYC).", "Together these used 11 vCPU-minutes."]}}